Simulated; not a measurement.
{"formula": "BaZn3P3", "space_group": "Pm-3n", "property": "relaxed structure and formation energy", "method": {"name": "r²SCAN", "program": "dft", "known_error": "On compounds other than oxides and halides in our tests, it missed measured formation enthalpies by 0.06 eV per atom and volumes by 1.6% on average. Its competing phases and elements may have used any of our builds. Put on one zero, their energies agreed within 0.13 meV per atom in nine of ten, but about one magnetic run in fifty ended in another state."}, "notes": ["A learned potential took the relaxation's first steps, and DFT finished it. No distortion of lower symmetry was looked for, except any that an order of spins or orbitals brings, so the crystal may be unstable against one.", "The hull is built from a list of measured and predicted phases of these elements, in the same method. Most of those were relaxed by a learned potential and then loosely by DFT, which in a few left the potential's cell as it was.", "The states at the Fermi level are averaged over about 0.1 eV.", "The formation energy is relative to bcc Ba, hcp Zn and black P (measured enthalpies usually start from red P or else from white P, which lies higher).", "Our list of phases has no other structure of this formula, so none was compared."], "structure": {"cell": {"a": 6.692}, "sites": [["Ba", "2a", 0, 0, 0], ["Zn", "6c", 0.25, 0, 0.5], ["P", "6d", 0.25, 0.5, 0]], "relaxed_in": "r²SCAN", "before_relaxation": {"source": "a calculated one from the Alexandria database", "space_group": "Pm-3n", "cell": {"a": 6.756}, "sites": [["Ba", "2a", 0, 0, 0], ["Zn", "6c", 0.25, 0, 0.5], ["P", "6d", 0.25, 0.5, 0]]}}, "values": {"formation_energy_eV_per_atom": -0.63, "energy_above_hull_meV_per_atom": 58, "cohesive_energy_eV_per_atom": 3.0, "band_gap_eV": 0.0, "states_at_fermi_level_per_eV_per_atom": 0.15, "unenhanced_sommerfeld_coefficient_mJ_per_K2_per_mol_of_atoms": 0.35, "density_g_per_cm3": 4.72, "volume_Å3_per_atom": 21.41, "magnetic_order": "none", "dimensions_of_bonding": 3, "is_polar": false, "nearest_neighbours_Å": {"Zn–P": 2.37, "Ba–Zn": 3.74}, "neighbours": {"Ba": "12 Zn at 3.74 Å and 12 P at 3.74 Å [BaP₁₂ icosahedron]", "Zn": "4 P at 2.37 Å, 2 Zn at 3.35 Å and 4 Ba at 3.74 Å [ZnP₄ tetrahedron, angles 90 to 120°]", "P": "4 Zn at 2.37 Å and 4 Ba at 3.74 Å"}, "lowest_mixture_of_other_formulas": [{"formula": "BaZn2P2", "space_group": "Pnma", "share_of_atoms": 0.714, "formation_energy_eV_per_atom": -0.845, "structure_is_by_analogy": true}, {"formula": "Zn3P2", "space_group": "P4_2/nmc", "share_of_atoms": 0.179, "formation_energy_eV_per_atom": -0.277, "structure_is_from": "the Materials Project"}, {"formula": "ZnP2", "space_group": "P4_32_12", "share_of_atoms": 0.107, "formation_energy_eV_per_atom": -0.331, "structure_is_from": "the Materials Project"}], "energy_above_that_mixture_meV_per_atom": 58}, "notes_on_the_results": {"notes": ["Through its 12 P, Ba shares faces with 8 Ba and 12 Zn, edges with 6 Ba, and corners with 12 Zn. Through its 4 P, Zn shares faces with 4 Ba, edges with 2 Zn, and corners with 4 Ba and 8 Zn (Zn–P–Zn 120°).", "No lower state came from starting with parallel spins."]}, "run_times": {"relaxation_and_ground_state": ["The learned potential PET-MAD, first guess at the structure, which DFT may not use (14 atoms): 10 s on 4 vCPUs (AMD EPYC).", "r²SCAN single point, 5 runs (14 atoms): from 4 s (108 k-points, light settings) to 9 s (500 k-points) on 4 vCPUs (AMD EPYC), summing to 31 s.", "r²SCAN relaxation (14 atoms, 128 k-points, 4 steps): 9 s on 4 vCPUs (AMD EPYC).", "r²SCAN single point with band energies, 2 runs (14 atoms, 256 k-points, bands at 48 k-points): 11 s each on 16 vCPUs.", "Together these used 9.2 vCPU-minutes."]}}